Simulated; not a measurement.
{"formula": "Ba2BiInO6", "space_group": "Fm-3m", "property": "infrared spectrum", "method": {"name": "r²SCAN, from the harmonic vibrations at Γ and the Born charges", "program": "dft", "known_error": "In our tests of r²SCAN on 200 measured infrared and Raman lines of 41 crystals, half of the frequencies were within 1.6% and nine in ten within 7%, soft ones worst, but no intensity was compared with a measurement."}, "notes": ["By symmetry, the optical modes are A1g + Eg + 2T2g, seen in Raman spectra alone; 4T1u, seen in infrared spectra alone; and T1g + T2u, seen in neither.", "The lines are at their harmonic, transverse frequencies, and a negative one is imaginary. Stability away from Γ wasn't calculated. Intensities are areas, averaged over directions and for a mole of the formula as it's written. A relative one has the largest as 100, and is null where symmetry forbids the line. Only the main shares of the kinetic energy are given. A line with no motion named may still stretch bonds.", "The remaining notes are on the crystal's structure and ground state.", "The ground state's two gaps alone don't show whether spin–orbit coupling has inverted the bands.", "The gap of an oxide of Zn, Cd, In or tetravalent Sn in r²SCAN is often half the real one."], "caution": "Some of these results are doubtful; see the notes after them.", "values": {"infrared_active_lines": 4, "strongest_line_cm-1": null}, "structure": {"cell": {"a": 8.463}, "sites": [["Ba", "8c", 0.25, 0.25, 0.25], ["Bi", "4a", 0, 0, 0], ["In", "4b", 0.5, 0.5, 0.5], ["O", "24e", 0.247, 0, 0]], "relaxed_in": "r²SCAN", "starting_structure": "a calculated one from the Materials Cloud three-dimensional crystals database, as copied in the data set Massive Atomic Diversity"}, "ground_state": {"method": "r²SCAN", "program": "dft", "energy_above_hull_meV_per_atom": 0, "magnetic_order": "none"}, "notes_on_the_results": {"notes": ["In r²SCAN the gap is only 0.08 eV, which is too small for us to rely on the response to a field. So the spectrum's numbers are only as calculated, and the instability is unsure too. None but the number of lines counts as a value.", "The Born charges, as means over directions and each element's atoms, are 2.70 for Ba, 4.59 for Bi, 4.07 for In and −2.35 for O. A flat surface's strongest phonon polariton, at which the permittivity is −1, lies at 651 cm⁻¹.", "An imaginary frequency means that in r²SCAN the crystal would distort along that vibration. Moving the atoms along the vibration at 124i cm⁻¹ would lower the space group to I4/m, R-3 or C2/m, or further, depending on how its components are combined.", "Spin–orbit coupling may invert the bands, and these values, which leave it out, could then be far off."]}, "run_times": {"this_property": ["r²SCAN DFPT Γ-point phonons, permittivity and Born charges with their ground state (10 atoms, 7×7×7 k-mesh, 7×7×7 k-mesh for the density and further k-points of its own for the field's response): 79 s on 16 vCPUs (Intel Xeon)."]}}